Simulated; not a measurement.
{"material": "amorphous P₀.₆Hf₀.₄O₁.₉₇N₀.₂₂ on 4H-SiC", "family": "amorphous insulators on GaN and silicon carbide", "design": {"channel": "4H-SiC", "host": "P", "guest": "Hf", "share": 0.4, "nitrogen": 0.1}, "what": "one periodic stack of amorphous P₀.₆Hf₀.₄O₁.₉₇N₀.₂₂ and 4H-SiC(0001), with two interfaces", "formula": "Hf12C120H24N8O69P18Si120", "method": "Quenched from the melt with the learned potential PET-MAD, and partly relaxed in r²SCAN with the channel's inner planes held. The barriers use this stack's line-up, HSE06 edges for the channel, and dielectric-dependent PBE0 edges for the vibrating glass. The channel is two mirrored halves, whose backs are capped with hydrogen and face each other across a gap.", "check_against_measurements": {"summary": "Barriers for holes were compared with 18 photoemission values from three groups, mostly of simple oxides on GaN. A change of insulator within one group's values was 0.63 eV off, against 1.03 eV for predicting no change, but among the metal oxides alone it was hardly better than predicting no change. Barriers for electrons failed the same check (1.6 eV off, no better than no change), and oxynitrides, the interface's own dipole and the other properties are unchecked.", "properties": {"barrier for holes": {"bar": "missed, with an error in a change of 0.63 eV, where 0.5 was allowed and predicting no change gives 1.03", "least_change_taken_as_resolved": "0.65 eV"}}, "failed": {"barrier for electrons": "an error in a change of 1.63 eV, against a bar of 0.50 and 1.60 for predicting no change"}}, "known_limit": "Against 12 measured cases on GaN and SiC, ten of this method's conduction edges were within about 0.8 eV, as often high as low. MgO's was about 3 eV too low, and that of an oxide of Al and Ti 1.5 eV too high. So a change in the barrier for electrons between insulators was no better than predicting none.", "caveats": ["By our own rule, a cell is partly crystallised if its cations' strongest Bragg peak is over half a perfect crystal's. Glassy ones have 0.15 to 0.4 of it, and some lie between.", "The hybrid's gaps of these glasses can miss those of real films by about 2 eV either way. Silica's is 9.9 eV against a measured 8.9 (Afanas'ev and Stesmans, 2000), and MgO's barriers on GaN are 2.3 eV for holes and 0.1 for electrons, against a measured 1.2 and 2.8 (Supardan and colleagues, 2019)."], "quench_ps": 13.8, "partly_crystallised": false, "strongest_bragg_peak_of_the_cations": 0.299, "barriers_ev": {"electrons": 2.857, "holes": 1.655}, "r2scan_gap_at_one_k_point_ev": 1.339, "largest_force_left_ev_angstrom": 0.478, "structure_from_learned_potential": {"lattice_angstrom": [[9.228, 5.328, 0.0], [-9.228, 5.328, 0.0], [0.0, 0.0, 46.638]], "sites_fractional": [["Si", 0.0045, 0.5012, 0.584], ["Si", 0.1672, 0.8356, 0.588], ["Si", 0.9987, 0.0002, 0.589], ["Si", 0.1654, 0.3314, 0.5848], ["Si", 0.3256, 0.6576, 0.5897], ["Si", 0.3377, 0.1721, 0.5899], ["Si", 0.5035, 0.5062, 0.5869], ["Si", 0.67, 0.8435, 0.5897], ["Si", 0.4992, 0.007, 0.591], ["Si", 0.6702, 0.3335, 0.584], ["Si", 0.8248, 0.6599, 0.5882], ["Si", 0.8335, 0.1718, 0.5857], ["C", 0.1696, 0.6698, 0.5741], ["C", 0.3332, 0.003, 0.5752], ["C", 0.1677, 0.1649, 0.5749], ["C", 0.3346, 0.5001, 0.5739], ["C", 0.495, 0.8326, 0.5781], ["C", 0.5037, 0.3381, 0.5744], ["C", 0.668, 0.6736, 0.5743], ["C", 0.8353, 0.0052, 0.5743], ["C", 0.6644, 0.1644, 0.5729], ["C", 0.8363, 0.5022, 0.5729], ["C", 0.9959, 0.83, 0.5759], ["C", 0.0007, 0.3334, 0.5715], ["Si", 0.1681, 0.6679, 0.5334], ["Si", 0.3335, 0.0007, 0.5344], ["Si", 0.1668, 0.1656, 0.534], ["Si", 0.3341, 0.5008, 0.5334], ["Si", 0.4985, 0.833, 0.5352], ["Si", 0.5001, 0.3339, 0.5336], ["Si", 0.6672, 0.6685, 0.5338], ["Si", 0.8338, 0.0009, 0.5338], ["Si", 0.6656, 0.1652, 0.533], ["Si", 0.834, 0.501, 0.5327], ["Si", 0.9989, 0.8325, 0.5343], ["Si", 0.9996, 0.3326, 0.5322], ["C", 0.1667, 0.5, 0.5202], ["C", 0.3333, 0.8333, 0.5202], ["C", 0.1667, 1.0, 0.5202], ["C", 0.3333, 0.3333, 0.5202], ["C", 0.5, 0.6667, 0.5202], ["C", 0.5, 0.1667, 0.5202], ["C", 0.6667, 0.5, 0.5202], ["C", 0.8333, 0.8333, 0.5202], ["C", 0.6667, 1.0, 0.5202], ["C", 0.8333, 0.3333, 0.5202], ["C", 0.0, 0.6667, 0.5202], ["C", 0.0, 0.1667, 0.5202], ["Si", 0.1667, 0.5, 0.4796], ["Si", 0.3333, 0.8333, 0.4796], ["Si", 0.1667, 1.0, 0.4796], ["Si", 0.3333, 0.3333, 0.4796], ["Si", 0.5, 0.6667, 0.4796], ["Si", 0.5, 0.1667, 0.4796], ["Si", 0.6667, 0.5, 0.4796], ["Si", 0.8333, 0.8333, 0.4796], ["Si", 0.6667, 1.0, 0.4796], ["Si", 0.8333, 0.3333, 0.4796], ["Si", 0.0, 0.6667, 0.4796], ["Si", 0.0, 0.1667, 0.4796], ["C", 0.1667, 0.6667, 0.4661], ["C", 0.3333, 0.0, 0.4661], ["C", 0.1667, 0.1667, 0.4661], ["C", 0.3333, 0.5, 0.4661], ["C", 0.5, 0.8333, 0.4661], ["C", 0.5, 0.3333, 0.4661], ["C", 0.6667, 0.6667, 0.4661], ["C", 0.8333, 0.0, 0.4661], ["C", 0.6667, 0.1667, 0.4661], ["C", 0.8333, 0.5, 0.4661], ["C", 0.0, 0.8333, 0.4661], ["C", 0.0, 0.3333, 0.4661], ["Si", 0.1667, 0.6667, 0.4256], ["Si", 0.3333, 0.0, 0.4256], ["Si", 0.1667, 0.1667, 0.4256], ["Si", 0.3333, 0.5, 0.4256], ["Si", 0.5, 0.8333, 0.4256], ["Si", 0.5, 0.3333, 0.4256], ["Si", 0.6667, 0.6667, 0.4256], ["Si", 0.8333, 0.0, 0.4256], ["Si", 0.6667, 0.1667, 0.4256], ["Si", 0.8333, 0.5, 0.4256], ["Si", 0.0, 0.8333, 0.4256], ["Si", 0.0, 0.3333, 0.4256], ["C", 1.0, 0.5, 0.4123], ["C", 0.1667, 0.8333, 0.4123], ["C", 0.0, 0.0, 0.4123], ["C", 0.1667, 0.3333, 0.4123], ["C", 0.3333, 0.6667, 0.4123], ["C", 0.3333, 0.1667, 0.4123], ["C", 0.5, 0.5, 0.4123], ["C", 0.6667, 0.8333, 0.4123], ["C", 0.5, 1.0, 0.4123], ["C", 0.6667, 0.3333, 0.4123], ["C", 0.8333, 0.6667, 0.4123], ["C", 0.8333, 0.1667, 0.4123], ["Si", 1.0, 0.5, 0.3716], ["Si", 0.1667, 0.8333, 0.3716], ["Si", 0.0, 0.0, 0.3716], ["Si", 0.1667, 0.3333, 0.3716], ["Si", 0.3333, 0.6667, 0.3716], ["Si", 0.3333, 0.1667, 0.3716], ["Si", 0.5, 0.5, 0.3716], ["Si", 0.6667, 0.8333, 0.3716], ["Si", 0.5, 1.0, 0.3716], ["Si", 0.6667, 0.3333, 0.3716], ["Si", 0.8333, 0.6667, 0.3716], ["Si", 0.8333, 0.1667, 0.3716], ["C", 0.1667, 0.6667, 0.3581], ["C", 0.3333, 0.0, 0.3581], ["C", 0.1667, 0.1667, 0.3581], ["C", 0.3333, 0.5, 0.3581], ["C", 0.5, 0.8333, 0.3581], ["C", 0.5, 0.3333, 0.3581], ["C", 0.6667, 0.6667, 0.3581], ["C", 0.8333, 0.0, 0.3581], ["C", 0.6667, 0.1667, 0.3581], ["C", 0.8333, 0.5, 0.3581], ["C", 0.0, 0.8333, 0.3581], ["C", 0.0, 0.3333, 0.3581], ["H", 0.1667, 0.6667, 0.3352], ["H", 0.3333, 0.0, 0.3352], ["H", 0.1667, 0.1667, 0.3352], ["H", 0.3333, 0.5, 0.3352], ["H", 0.5, 0.8333, 0.3352], ["H", 0.5, 0.3333, 0.3352], ["H", 0.6667, 0.6667, 0.3352], ["H", 0.8333, 0.0, 0.3352], ["H", 0.6667, 0.1667, 0.3352], ["H", 0.8333, 0.5, 0.3352], ["H", 0.0, 0.8333, 0.3352], ["H", 0.0, 0.3333, 0.3352], ["Si", 0.9976, 0.4973, 0.9982], ["Si", 0.1653, 0.8327, 0.0002], ["Si", 0.0033, 0.01, 0.9977], ["Si", 0.1729, 0.3366, 0.9993], ["Si", 0.3272, 0.668, 0.998], ["Si", 0.3386, 0.1693, 0.0007], ["Si", 0.5019, 0.5074, 0.0013], ["Si", 0.669, 0.8351, 0.0014], ["Si", 0.4987, 0.0033, 0.0022], ["Si", 0.6669, 0.3344, 0.0035], ["Si", 0.8318, 0.6702, 0.0007], ["Si", 0.8291, 0.1645, 0.0002], ["C", 0.1626, 0.6645, 0.0136], ["C", 0.3321, 0.0007, 0.0143], ["C", 0.1715, 0.1693, 0.0133], ["C", 0.3352, 0.506, 0.0131], ["C", 0.4995, 0.8345, 0.0118], ["C", 0.5012, 0.3387, 0.0139], ["C", 0.6675, 0.6698, 0.0149], ["C", 0.8336, 0.0013, 0.0133], ["C", 0.6664, 0.1677, 0.0153], ["C", 0.8338, 0.5029, 0.013], ["C", 0.9989, 0.8378, 0.0121], ["C", 1.0, 0.3317, 0.0121], ["Si", 0.1657, 0.6656, 0.0537], ["Si", 0.3325, 0.9999, 0.0544], ["Si", 0.1674, 0.1666, 0.0537], ["Si", 0.3333, 0.5012, 0.0538], ["Si", 0.4995, 0.8331, 0.0537], ["Si", 0.4996, 0.3343, 0.0546], ["Si", 0.6669, 0.6674, 0.0549], ["Si", 0.8338, 0.0003, 0.054], ["Si", 0.6669, 0.1666, 0.0551], ["Si", 0.8343, 0.5011, 0.0541], ["Si", 0.9998, 0.8345, 0.0534], ["Si", 0.0004, 0.3333, 0.0533], ["C", 0.1667, 0.5, 0.0674], ["C", 0.3333, 0.8333, 0.0674], ["C", 0.1667, 1.0, 0.0674], ["C", 0.3333, 0.3333, 0.0674], ["C", 0.5, 0.6667, 0.0674], ["C", 0.5, 0.1667, 0.0674], ["C", 0.6667, 0.5, 0.0674], ["C", 0.8333, 0.8333, 0.0674], ["C", 0.6667, 1.0, 0.0674], ["C", 0.8333, 0.3333, 0.0674], ["C", 0.0, 0.6667, 0.0674], ["C", 0.0, 0.1667, 0.0674], ["Si", 0.1667, 0.5, 0.108], ["Si", 0.3333, 0.8333, 0.108], ["Si", 0.1667, 1.0, 0.108], ["Si", 0.3333, 0.3333, 0.108], ["Si", 0.5, 0.6667, 0.108], ["Si", 0.5, 0.1667, 0.108], ["Si", 0.6667, 0.5, 0.108], ["Si", 0.8333, 0.8333, 0.108], ["Si", 0.6667, 1.0, 0.108], ["Si", 0.8333, 0.3333, 0.108], ["Si", 0.0, 0.6667, 0.108], ["Si", 0.0, 0.1667, 0.108], ["C", 0.1667, 0.6667, 0.1215], ["C", 0.3333, 0.0, 0.1215], ["C", 0.1667, 0.1667, 0.1215], ["C", 0.3333, 0.5, 0.1215], ["C", 0.5, 0.8333, 0.1215], ["C", 0.5, 0.3333, 0.1215], ["C", 0.6667, 0.6667, 0.1215], ["C", 0.8333, 0.0, 0.1215], ["C", 0.6667, 0.1667, 0.1215], ["C", 0.8333, 0.5, 0.1215], ["C", 0.0, 0.8333, 0.1215], ["C", 0.0, 0.3333, 0.1215], ["Si", 0.1667, 0.6667, 0.162], ["Si", 0.3333, 0.0, 0.162], ["Si", 0.1667, 0.1667, 0.162], ["Si", 0.3333, 0.5, 0.162], ["Si", 0.5, 0.8333, 0.162], ["Si", 0.5, 0.3333, 0.162], ["Si", 0.6667, 0.6667, 0.162], ["Si", 0.8333, 0.0, 0.162], ["Si", 0.6667, 0.1667, 0.162], ["Si", 0.8333, 0.5, 0.162], ["Si", 0.0, 0.8333, 0.162], ["Si", 0.0, 0.3333, 0.162], ["C", 1.0, 0.5, 0.1753], ["C", 0.1667, 0.8333, 0.1753], ["C", 0.0, 0.0, 0.1753], ["C", 0.1667, 0.3333, 0.1753], ["C", 0.3333, 0.6667, 0.1753], ["C", 0.3333, 0.1667, 0.1753], ["C", 0.5, 0.5, 0.1753], ["C", 0.6667, 0.8333, 0.1753], ["C", 0.5, 1.0, 0.1753], ["C", 0.6667, 0.3333, 0.1753], ["C", 0.8333, 0.6667, 0.1753], ["C", 0.8333, 0.1667, 0.1753], ["Si", 1.0, 0.5, 0.2159], ["Si", 0.1667, 0.8333, 0.2159], ["Si", 0.0, 0.0, 0.2159], ["Si", 0.1667, 0.3333, 0.2159], ["Si", 0.3333, 0.6667, 0.2159], ["Si", 0.3333, 0.1667, 0.2159], ["Si", 0.5, 0.5, 0.2159], ["Si", 0.6667, 0.8333, 0.2159], ["Si", 0.5, 1.0, 0.2159], ["Si", 0.6667, 0.3333, 0.2159], ["Si", 0.8333, 0.6667, 0.2159], ["Si", 0.8333, 0.1667, 0.2159], ["C", 0.1667, 0.6667, 0.2295], ["C", 0.3333, 0.0, 0.2295], ["C", 0.1667, 0.1667, 0.2295], ["C", 0.3333, 0.5, 0.2295], ["C", 0.5, 0.8333, 0.2295], ["C", 0.5, 0.3333, 0.2295], ["C", 0.6667, 0.6667, 0.2295], ["C", 0.8333, 0.0, 0.2295], ["C", 0.6667, 0.1667, 0.2295], ["C", 0.8333, 0.5, 0.2295], ["C", 0.0, 0.8333, 0.2295], ["C", 0.0, 0.3333, 0.2295], ["H", 0.1667, 0.6667, 0.2524], ["H", 0.3333, 0.0, 0.2524], ["H", 0.1667, 0.1667, 0.2524], ["H", 0.3333, 0.5, 0.2524], ["H", 0.5, 0.8333, 0.2524], ["H", 0.5, 0.3333, 0.2524], ["H", 0.6667, 0.6667, 0.2524], ["H", 0.8333, 0.0, 0.2524], ["H", 0.6667, 0.1667, 0.2524], ["H", 0.8333, 0.5, 0.2524], ["H", 0.0, 0.8333, 0.2524], ["H", 0.0, 0.3333, 0.2524], ["O", 0.879, 0.875, 0.6963], ["O", 0.6744, 0.6093, 0.8302], ["O", 0.6877, 0.7031, 0.6615], ["P", 0.8444, 0.3503, 0.6323], ["O", 0.0905, 0.2085, 0.7042], ["O", 0.9065, 0.215, 0.9171], ["O", 0.1684, 0.6934, 0.6675], ["O", 0.1663, 0.8245, 0.9659], ["O", 0.6922, 0.8748, 0.6236], ["O", 0.0532, 0.697, 0.8231], ["O", 0.5793, 0.2687, 0.8298], ["P", 0.1439, 0.4615, 0.6376], ["O", 0.4106, 0.4989, 0.6892], ["N", 0.1096, 0.4012, 0.6679], ["P", 0.0508, 0.5563, 0.8173], ["O", 0.8029, 0.4861, 0.9171], ["Hf", 0.5511, 0.4111, 0.8076], ["Hf", 0.5653, 0.6181, 0.8645], ["O", 0.3299, 0.3253, 0.7415], ["O", 0.9, 0.1247, 0.6691], ["O", 0.8963, 0.6412, 0.7052], ["O", 0.3607, 0.1935, 0.6238], ["Hf", 0.7455, 0.248, 0.8364], ["O", 0.1617, 0.5299, 0.9087], ["P", 0.1726, 0.8233, 0.6566], ["P", 0.0684, 0.903, 0.9019], ["N", 0.5925, 0.4274, 0.6644], ["O", 0.8628, 0.6065, 0.8687], ["O", 0.753, 0.3331, 0.8762], ["P", 0.6666, 0.6695, 0.951], ["N", 0.9806, 0.486, 0.9614], ["O", 0.6626, 0.6792, 0.9198], ["P", 0.8307, 0.4137, 0.7789], ["O", 0.196, 0.3066, 0.9078], ["O", 0.804, 0.4159, 0.748], ["P", 0.6838, 0.9193, 0.8673], ["O", 0.0329, 0.9572, 0.8151], ["O", 0.1654, 0.4095, 0.863], ["P", 0.2259, 0.4362, 0.8311], ["O", 0.2059, 0.0402, 0.9117], ["Hf", 0.1892, 0.1267, 0.7241], ["O", 0.5312, 0.7945, 0.8605], ["P", 0.4745, 0.4061, 0.6898], ["O", 0.5745, 0.1863, 0.9237], ["O", 0.5728, 0.4334, 0.7203], ["O", 0.9493, 0.432, 0.8363], ["Hf", 0.471, 0.1565, 0.6567], ["O", 0.0258, 0.8248, 0.665], ["O", 0.1666, 0.8326, 0.6229], ["O", 0.2792, 0.6055, 0.6249], ["O", 0.8329, 0.2048, 0.6215], ["O", 0.6524, 0.3067, 0.9678], ["Hf", 0.1968, 0.1833, 0.9407], ["O", 0.2959, 0.9691, 0.6671], ["O", 0.2926, 0.1776, 0.8121], ["P", 0.4867, 0.3977, 0.7504], ["O", 0.8429, 0.3886, 0.6622], ["O", 0.4991, 0.0284, 0.9667], ["O", 0.9898, 0.9921, 0.6235], ["O", 0.53, 0.54, 0.9654], ["P", 0.51, 0.1683, 0.9529], ["Hf", 0.8448, 0.9286, 0.6548], ["P", 0.1545, 0.079, 0.7968], ["O", 0.7832, 0.6154, 0.6234], ["O", 0.7699, 0.4928, 0.7967], ["O", 0.2043, 0.3428, 0.9655], ["O", 0.3913, 0.4896, 0.8335], ["O", 0.5098, 0.0419, 0.6249], ["O", 0.3098, 0.6714, 0.9635], ["Hf", 0.7805, 0.3798, 0.704], ["O", 0.68, 0.8184, 0.9644], ["Hf", 0.1414, 0.6612, 0.9402], ["O", 0.3699, 0.2362, 0.6903], ["Hf", 0.8436, 0.0221, 0.9328], ["N", 0.9119, 0.3048, 0.7092], ["O", 0.7857, 0.2667, 0.7927], ["P", 0.7537, 0.4727, 0.8857], ["N", 0.0042, 0.4779, 0.621], ["O", 0.3925, 0.5455, 0.8918], ["O", 0.5298, 0.5246, 0.7709], ["O", 0.7981, 0.1464, 0.9654], ["Hf", 0.8231, 0.3214, 0.9353], ["P", 0.97, 0.8, 0.6986], ["O", 0.1551, 0.34, 0.6196], ["O", 0.697, 0.9539, 0.8992], ["P", 0.999, 0.2654, 0.6882], ["O", 0.727, 0.0549, 0.8491], ["O", 0.7037, 0.3407, 0.6192], ["O", 0.9399, 0.924, 0.911], ["N", 0.0082, 0.043, 0.9619], ["O", 0.0056, 0.5121, 0.7851], ["O", 0.6054, 0.4622, 0.8823], ["O", 0.0692, 0.7686, 0.9135], ["O", 0.1065, 0.9051, 0.7157], ["O", 0.208, 0.5759, 0.8218], ["N", 0.3718, 0.1798, 0.9628], ["P", 0.6451, 0.5696, 0.6443], ["P", 0.2307, 0.4504, 0.8947], ["O", 0.0598, 0.8909, 0.869], ["O", 0.8005, 0.6673, 0.9647], ["O", 0.5169, 0.5281, 0.6222], ["O", 0.1346, 0.313, 0.8128], ["O", 0.6067, 0.2035, 0.6892], ["Hf", 0.9148, 0.7692, 0.8397], ["O", 0.5188, 0.2965, 0.7687], ["O", 0.7737, 0.8407, 0.8604], ["N", 0.1249, 0.0701, 0.765]]}, "structure_after_r2scan": {"lattice_angstrom": [[9.228, 5.328, 0.0], [-9.228, 5.328, 0.0], [0.0, 0.0, 46.638]], "sites_fractional": [["Si", 0.0041, 0.5005, 0.5841], ["Si", 0.1701, 0.8337, 0.5881], ["Si", 0.9988, 0.998, 0.5894], ["Si", 0.1652, 0.3297, 0.5849], ["Si", 0.3254, 0.6556, 0.5891], ["Si", 0.3378, 0.1712, 0.5892], ["Si", 0.5043, 0.5057, 0.5875], ["Si", 0.6689, 0.8418, 0.5894], ["Si", 0.4988, 0.0053, 0.5907], ["Si", 0.6699, 0.3323, 0.5843], ["Si", 0.8254, 0.6594, 0.5883], ["Si", 0.8337, 0.171, 0.5857], ["C", 0.1693, 0.668, 0.5737], ["C", 0.3332, 0.0019, 0.5748], ["C", 0.1666, 0.1632, 0.5749], ["C", 0.3352, 0.498, 0.5739], ["C", 0.4947, 0.8311, 0.5777], ["C", 0.5045, 0.3382, 0.5744], ["C", 0.6682, 0.6726, 0.5744], ["C", 0.8357, 0.0041, 0.5745], ["C", 0.665, 0.1639, 0.5729], ["C", 0.8356, 0.5013, 0.573], ["C", 0.9978, 0.8289, 0.5765], ["C", 0.0008, 0.3327, 0.5716], ["Si", 0.1679, 0.6674, 0.5334], ["Si", 0.3335, 0.0004, 0.5344], ["Si", 0.1663, 0.1651, 0.5341], ["Si", 0.3344, 0.5003, 0.5335], ["Si", 0.4982, 0.8326, 0.5352], ["Si", 0.5005, 0.3341, 0.5337], ["Si", 0.6672, 0.6683, 0.5339], ["Si", 0.834, 0.0009, 0.5339], ["Si", 0.6656, 0.1651, 0.5331], ["Si", 0.8339, 0.5009, 0.5329], ["Si", 0.9993, 0.8323, 0.5346], ["Si", 0.9997, 0.3324, 0.5324], ["C", 0.1667, 0.5, 0.5202], ["C", 0.3333, 0.8333, 0.5202], ["C", 0.1667, 1.0, 0.5202], ["C", 0.3333, 0.3333, 0.5202], ["C", 0.5, 0.6667, 0.5202], ["C", 0.5, 0.1667, 0.5202], ["C", 0.6667, 0.5, 0.5202], ["C", 0.8333, 0.8333, 0.5202], ["C", 0.6667, 1.0, 0.5202], ["C", 0.8333, 0.3333, 0.5202], ["C", 0.0, 0.6667, 0.5202], ["C", 0.0, 0.1667, 0.5202], ["Si", 0.1667, 0.5, 0.4796], ["Si", 0.3333, 0.8333, 0.4796], ["Si", 0.1667, 1.0, 0.4796], ["Si", 0.3333, 0.3333, 0.4796], ["Si", 0.5, 0.6667, 0.4796], ["Si", 0.5, 0.1667, 0.4796], ["Si", 0.6667, 0.5, 0.4796], ["Si", 0.8333, 0.8333, 0.4796], ["Si", 0.6667, 1.0, 0.4796], ["Si", 0.8333, 0.3333, 0.4796], ["Si", 0.0, 0.6667, 0.4796], ["Si", 0.0, 0.1667, 0.4796], ["C", 0.1667, 0.6667, 0.4661], ["C", 0.3333, 0.0, 0.4661], ["C", 0.1667, 0.1667, 0.4661], ["C", 0.3333, 0.5, 0.4661], ["C", 0.5, 0.8333, 0.4661], ["C", 0.5, 0.3333, 0.4661], ["C", 0.6667, 0.6667, 0.4661], ["C", 0.8333, 0.0, 0.4661], ["C", 0.6667, 0.1667, 0.4661], ["C", 0.8333, 0.5, 0.4661], ["C", 0.0, 0.8333, 0.4661], ["C", 0.0, 0.3333, 0.4661], ["Si", 0.1667, 0.6667, 0.4256], ["Si", 0.3333, 0.0, 0.4256], ["Si", 0.1667, 0.1667, 0.4256], ["Si", 0.3333, 0.5, 0.4256], ["Si", 0.5, 0.8333, 0.4256], ["Si", 0.5, 0.3333, 0.4256], ["Si", 0.6667, 0.6667, 0.4256], ["Si", 0.8333, 0.0, 0.4256], ["Si", 0.6667, 0.1667, 0.4256], ["Si", 0.8333, 0.5, 0.4256], ["Si", 0.0, 0.8333, 0.4256], ["Si", 0.0, 0.3333, 0.4256], ["C", 1.0, 0.5, 0.4123], ["C", 0.1667, 0.8333, 0.4123], ["C", 0.0, 0.0, 0.4123], ["C", 0.1667, 0.3333, 0.4123], ["C", 0.3333, 0.6667, 0.4123], ["C", 0.3333, 0.1667, 0.4123], ["C", 0.5, 0.5, 0.4123], ["C", 0.6667, 0.8333, 0.4123], ["C", 0.5, 1.0, 0.4123], ["C", 0.6667, 0.3333, 0.4123], ["C", 0.8333, 0.6667, 0.4123], ["C", 0.8333, 0.1667, 0.4123], ["Si", 1.0, 0.5, 0.3716], ["Si", 0.1667, 0.8333, 0.3716], ["Si", 0.0, 0.0, 0.3716], ["Si", 0.1667, 0.3333, 0.3716], ["Si", 0.3333, 0.6667, 0.3716], ["Si", 0.3333, 0.1667, 0.3716], ["Si", 0.5, 0.5, 0.3716], ["Si", 0.6667, 0.8333, 0.3716], ["Si", 0.5, 1.0, 0.3716], ["Si", 0.6667, 0.3333, 0.3716], ["Si", 0.8333, 0.6667, 0.3716], ["Si", 0.8333, 0.1667, 0.3716], ["C", 0.1667, 0.6667, 0.3581], ["C", 0.3333, 0.0, 0.3581], ["C", 0.1667, 0.1667, 0.3581], ["C", 0.3333, 0.5, 0.3581], ["C", 0.5, 0.8333, 0.3581], ["C", 0.5, 0.3333, 0.3581], ["C", 0.6667, 0.6667, 0.3581], ["C", 0.8333, 0.0, 0.3581], ["C", 0.6667, 0.1667, 0.3581], ["C", 0.8333, 0.5, 0.3581], ["C", 0.0, 0.8333, 0.3581], ["C", 0.0, 0.3333, 0.3581], ["H", 0.1667, 0.6667, 0.3352], ["H", 0.3333, 0.0, 0.3352], ["H", 0.1667, 0.1667, 0.3352], ["H", 0.3333, 0.5, 0.3352], ["H", 0.5, 0.8333, 0.3352], ["H", 0.5, 0.3333, 0.3352], ["H", 0.6667, 0.6667, 0.3352], ["H", 0.8333, 0.0, 0.3352], ["H", 0.6667, 0.1667, 0.3352], ["H", 0.8333, 0.5, 0.3352], ["H", 0.0, 0.8333, 0.3352], ["H", 0.0, 0.3333, 0.3352], ["Si", 0.997, 0.4958, 0.9979], ["Si", 0.164, 0.8307, 1.0], ["Si", 0.0022, 0.0078, 0.9977], ["Si", 0.173, 0.3342, 0.9989], ["Si", 0.3262, 0.6665, 0.9978], ["Si", 0.3373, 0.1671, 0.0005], ["Si", 0.501, 0.5055, 0.0011], ["Si", 0.6679, 0.8334, 0.0014], ["Si", 0.4981, 0.0015, 0.0021], ["Si", 0.6656, 0.3324, 0.0032], ["Si", 0.8311, 0.6685, 0.0007], ["Si", 0.8284, 0.1628, 0.0001], ["C", 0.1621, 0.6633, 0.0135], ["C", 0.3312, 0.9986, 0.0142], ["C", 0.1705, 0.1673, 0.0134], ["C", 0.3345, 0.5045, 0.0128], ["C", 0.4989, 0.833, 0.0118], ["C", 0.5004, 0.3372, 0.0138], ["C", 0.6666, 0.6682, 0.0149], ["C", 0.8324, 0.9996, 0.0133], ["C", 0.6658, 0.1664, 0.0153], ["C", 0.8327, 0.5011, 0.0128], ["C", 0.9982, 0.8359, 0.0122], ["C", 1.0, 0.3303, 0.0118], ["Si", 0.1655, 0.6652, 0.0536], ["Si", 0.3322, 0.9995, 0.0543], ["Si", 0.1673, 0.1662, 0.0537], ["Si", 0.3331, 0.501, 0.0536], ["Si", 0.4993, 0.8328, 0.0536], ["Si", 0.4994, 0.3341, 0.0544], ["Si", 0.6667, 0.6671, 0.0547], ["Si", 0.8336, 1.0, 0.0539], ["Si", 0.6668, 0.1664, 0.0549], ["Si", 0.834, 0.5007, 0.0539], ["Si", 0.9996, 0.8341, 0.0533], ["Si", 0.0004, 0.3329, 0.0531], ["C", 0.1667, 0.5, 0.0674], ["C", 0.3333, 0.8333, 0.0674], ["C", 0.1667, 1.0, 0.0674], ["C", 0.3333, 0.3333, 0.0674], ["C", 0.5, 0.6667, 0.0674], ["C", 0.5, 0.1667, 0.0674], ["C", 0.6667, 0.5, 0.0674], ["C", 0.8333, 0.8333, 0.0674], ["C", 0.6667, 1.0, 0.0674], ["C", 0.8333, 0.3333, 0.0674], ["C", 0.0, 0.6667, 0.0674], ["C", 0.0, 0.1667, 0.0674], ["Si", 0.1667, 0.5, 0.108], ["Si", 0.3333, 0.8333, 0.108], ["Si", 0.1667, 1.0, 0.108], ["Si", 0.3333, 0.3333, 0.108], ["Si", 0.5, 0.6667, 0.108], ["Si", 0.5, 0.1667, 0.108], ["Si", 0.6667, 0.5, 0.108], ["Si", 0.8333, 0.8333, 0.108], ["Si", 0.6667, 1.0, 0.108], ["Si", 0.8333, 0.3333, 0.108], ["Si", 0.0, 0.6667, 0.108], ["Si", 0.0, 0.1667, 0.108], ["C", 0.1667, 0.6667, 0.1215], ["C", 0.3333, 0.0, 0.1215], ["C", 0.1667, 0.1667, 0.1215], ["C", 0.3333, 0.5, 0.1215], ["C", 0.5, 0.8333, 0.1215], ["C", 0.5, 0.3333, 0.1215], ["C", 0.6667, 0.6667, 0.1215], ["C", 0.8333, 0.0, 0.1215], ["C", 0.6667, 0.1667, 0.1215], ["C", 0.8333, 0.5, 0.1215], ["C", 0.0, 0.8333, 0.1215], ["C", 0.0, 0.3333, 0.1215], ["Si", 0.1667, 0.6667, 0.162], ["Si", 0.3333, 0.0, 0.162], ["Si", 0.1667, 0.1667, 0.162], ["Si", 0.3333, 0.5, 0.162], ["Si", 0.5, 0.8333, 0.162], ["Si", 0.5, 0.3333, 0.162], ["Si", 0.6667, 0.6667, 0.162], ["Si", 0.8333, 0.0, 0.162], ["Si", 0.6667, 0.1667, 0.162], ["Si", 0.8333, 0.5, 0.162], ["Si", 0.0, 0.8333, 0.162], ["Si", 0.0, 0.3333, 0.162], ["C", 1.0, 0.5, 0.1753], ["C", 0.1667, 0.8333, 0.1753], ["C", 0.0, 0.0, 0.1753], ["C", 0.1667, 0.3333, 0.1753], ["C", 0.3333, 0.6667, 0.1753], ["C", 0.3333, 0.1667, 0.1753], ["C", 0.5, 0.5, 0.1753], ["C", 0.6667, 0.8333, 0.1753], ["C", 0.5, 1.0, 0.1753], ["C", 0.6667, 0.3333, 0.1753], ["C", 0.8333, 0.6667, 0.1753], ["C", 0.8333, 0.1667, 0.1753], ["Si", 1.0, 0.5, 0.2159], ["Si", 0.1667, 0.8333, 0.2159], ["Si", 0.0, 0.0, 0.2159], ["Si", 0.1667, 0.3333, 0.2159], ["Si", 0.3333, 0.6667, 0.2159], ["Si", 0.3333, 0.1667, 0.2159], ["Si", 0.5, 0.5, 0.2159], ["Si", 0.6667, 0.8333, 0.2159], ["Si", 0.5, 1.0, 0.2159], ["Si", 0.6667, 0.3333, 0.2159], ["Si", 0.8333, 0.6667, 0.2159], ["Si", 0.8333, 0.1667, 0.2159], ["C", 0.1667, 0.6667, 0.2295], ["C", 0.3333, 0.0, 0.2295], ["C", 0.1667, 0.1667, 0.2295], ["C", 0.3333, 0.5, 0.2295], ["C", 0.5, 0.8333, 0.2295], ["C", 0.5, 0.3333, 0.2295], ["C", 0.6667, 0.6667, 0.2295], ["C", 0.8333, 0.0, 0.2295], ["C", 0.6667, 0.1667, 0.2295], ["C", 0.8333, 0.5, 0.2295], ["C", 0.0, 0.8333, 0.2295], ["C", 0.0, 0.3333, 0.2295], ["H", 0.1667, 0.6667, 0.2524], ["H", 0.3333, 0.0, 0.2524], ["H", 0.1667, 0.1667, 0.2524], ["H", 0.3333, 0.5, 0.2524], ["H", 0.5, 0.8333, 0.2524], ["H", 0.5, 0.3333, 0.2524], ["H", 0.6667, 0.6667, 0.2524], ["H", 0.8333, 0.0, 0.2524], ["H", 0.6667, 0.1667, 0.2524], ["H", 0.8333, 0.5, 0.2524], ["H", 0.0, 0.8333, 0.2524], ["H", 0.0, 0.3333, 0.2524], ["O", 0.9372, 0.8978, 0.6917], ["O", 0.6766, 0.6077, 0.8309], ["O", 0.6976, 0.7088, 0.6625], ["P", 0.8452, 0.3492, 0.6328], ["O", 0.1001, 0.2181, 0.7042], ["O", 0.9062, 0.211, 0.9168], ["O", 0.2434, 0.7183, 0.6671], ["O", 0.1628, 0.8208, 0.9657], ["O", 0.6898, 0.8733, 0.6233], ["O", 0.0551, 0.6897, 0.825], ["O", 0.5822, 0.2761, 0.8291], ["P", 0.1434, 0.4584, 0.6372], ["O", 0.4186, 0.4993, 0.6933], ["N", 0.1093, 0.4046, 0.6678], ["P", 0.0533, 0.5501, 0.8189], ["O", 0.7977, 0.4782, 0.9176], ["Hf", 0.5705, 0.4229, 0.8056], ["Hf", 0.5627, 0.6132, 0.8659], ["O", 0.3183, 0.2358, 0.7421], ["O", 0.9033, 0.1273, 0.6697], ["O", 0.8763, 0.6275, 0.7044], ["O", 0.3608, 0.1945, 0.6229], ["Hf", 0.7406, 0.2418, 0.8364], ["O", 0.1572, 0.5236, 0.9086], ["P", 0.201, 0.8195, 0.6563], ["P", 0.0722, 0.9045, 0.9002], ["N", 0.5986, 0.4326, 0.665], ["O", 0.8583, 0.5942, 0.8693], ["O", 0.7461, 0.3225, 0.8767], ["P", 0.6669, 0.668, 0.951], ["N", 0.981, 0.4851, 0.9611], ["O", 0.6666, 0.6793, 0.9198], ["P", 0.8412, 0.4184, 0.7788], ["O", 0.191, 0.2999, 0.9081], ["O", 0.8194, 0.4226, 0.7478], ["P", 0.6776, 0.9122, 0.8679], ["O", 0.9683, 0.9017, 0.8083], ["O", 0.1666, 0.4022, 0.8633], ["P", 0.2312, 0.4321, 0.8316], ["O", 0.2125, 0.0402, 0.9096], ["Hf", 0.1445, 0.0774, 0.7208], ["O", 0.524, 0.7883, 0.8619], ["P", 0.4723, 0.3988, 0.6897], ["O", 0.569, 0.1802, 0.9234], ["O", 0.5601, 0.3992, 0.7209], ["O", 0.9474, 0.4231, 0.8371], ["Hf", 0.4721, 0.1593, 0.6558], ["O", 0.0377, 0.7734, 0.6646], ["O", 0.1853, 0.825, 0.6226], ["O", 0.2778, 0.5984, 0.6236], ["O", 0.8333, 0.2043, 0.6216], ["O", 0.6503, 0.3036, 0.9675], ["Hf", 0.1936, 0.1739, 0.9401], ["O", 0.2923, 0.9762, 0.6664], ["O", 0.2317, 0.0959, 0.803], ["P", 0.4711, 0.3445, 0.7504], ["O", 0.843, 0.3868, 0.6627], ["O", 0.4985, 0.0261, 0.9667], ["O", 0.9864, 0.9859, 0.6242], ["O", 0.5298, 0.5382, 0.9651], ["P", 0.5077, 0.1646, 0.9527], ["Hf", 0.8407, 0.9339, 0.6545], ["P", 0.09, 0.0162, 0.7888], ["O", 0.7848, 0.6167, 0.6236], ["O", 0.7838, 0.5062, 0.7954], ["O", 0.2067, 0.3356, 0.9652], ["O", 0.3969, 0.4912, 0.8348], ["O", 0.5086, 0.0393, 0.6244], ["O", 0.3079, 0.67, 0.9633], ["Hf", 0.7752, 0.3689, 0.7042], ["O", 0.6792, 0.8163, 0.9643], ["Hf", 0.141, 0.6604, 0.9397], ["O", 0.3655, 0.2355, 0.6851], ["Hf", 0.8422, 0.0183, 0.9325], ["N", 0.9124, 0.3026, 0.7098], ["O", 0.7873, 0.2714, 0.7932], ["P", 0.7478, 0.4626, 0.8861], ["N", 0.0042, 0.4769, 0.6211], ["O", 0.3901, 0.5401, 0.8931], ["O", 0.4836, 0.4696, 0.7692], ["O", 0.7973, 0.1442, 0.9653], ["Hf", 0.823, 0.3168, 0.9354], ["P", 0.9849, 0.7795, 0.6965], ["O", 0.1516, 0.3347, 0.6198], ["O", 0.6928, 0.9499, 0.8998], ["P", 0.0038, 0.2689, 0.6888], ["O", 0.7204, 0.0471, 0.8494], ["O", 0.7042, 0.3397, 0.6197], ["O", 0.9488, 0.9334, 0.9102], ["N", 0.0075, 0.0386, 0.962], ["O", 0.0136, 0.5094, 0.7863], ["O", 0.6006, 0.4542, 0.883], ["O", 0.0699, 0.7692, 0.9124], ["O", 0.1168, 0.8668, 0.7158], ["O", 0.2101, 0.5707, 0.8232], ["N", 0.3691, 0.1754, 0.9627], ["P", 0.6501, 0.5742, 0.645], ["P", 0.2278, 0.4442, 0.895], ["O", 0.0554, 0.8878, 0.8674], ["O", 0.8005, 0.6662, 0.9648], ["O", 0.5212, 0.5327, 0.623], ["O", 0.149, 0.3103, 0.8126], ["O", 0.6053, 0.1942, 0.688], ["Hf", 0.9053, 0.7527, 0.8393], ["O", 0.5415, 0.2822, 0.7701], ["O", 0.7657, 0.8321, 0.8616], ["N", 0.0424, 0.0197, 0.7581]]}, "definitions": "The barrier for holes is the channel's valence edge less the insulator's, and that for electrons is the insulator's conduction edge less the channel's. By our own rule, the glass's valence edge passes over one filled level for every 20 anions, which in oxides usually puts it 0.2 to 0.7 eV under the highest, and with nitrogen can put it further. Its conduction edge passes over up to as many empty levels that are spread over fewer than ten atoms.", "run_times": ["r²SCAN and HSE06 on the channel's crystal (8 atoms): 8 s on 16 vCPUs (Intel Xeon).", "melt, quench and vibrations of the glass with PET-MAD, 6 runs (112 atoms): 1,265 to 1,587 s each on 4 vCPUs (AMD EPYC, Intel Xeon).", "r²SCAN relaxation of the glass in the DFT code, 5 runs (112 atoms): 428 to 1,208 s each on 16 vCPUs (Intel Xeon).", "levels of the glass in the DFT code, once with HSE06 and twice with dielectric-dependent PBE0, 5 runs (112 atoms): 635 to 1,369 s each on 16 vCPUs (Intel Xeon).", "r²SCAN relaxation of the glass in the DFT code, with no result: 1,023 s on 16 vCPUs (Intel Xeon).", "melt and quench of the insulator on the channel with PET-MAD, 10 runs (275 atoms): 867 to 1,496 s each on 16 vCPUs (AMD EPYC, Intel Xeon).", "r²SCAN relaxation of the stack in the DFT code, 10 runs (371 atoms): 258 to 709 s each on 16 vCPUs (Intel Xeon)."]}